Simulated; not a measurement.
{"formula": "SrAuAl", "space_group": "P4/nmm", "property": "Bader charges", "method": {"name": "r²SCAN, with Bader's analysis of the density", "program": "our DFT code", "known_error": "In our tests on over 100 crystals, our DFT code's and VASP's mean charges of an element differed by 0.01 e in the median, and by about 0.3 e at most, in perchlorates, where our DFT code's match a calculation with all the electrons."}, "notes": ["A Bader charge is not an oxidation state: in a salt it's usually smaller, and in an alloy it also counts how the atoms share the space.", "Our own script averages the atoms' charges, and gives any maximum of the density on a bond between two like atoms of a non-metal or metalloid to those atoms.", "Electrons between the atoms, as in an electride, count as an atom's unless the density has a maximum there.", "The values leave out spin–orbit coupling."], "caution": "The crystal's structure or ground state is in some doubt; see the notes after the results.", "structure": {"origin_choice": 2, "cell": {"a": 4.457, "c": 7.453}, "sites": [["Sr", "2c", 0.25, 0.25, 0.3417], ["Au", "2c", 0.25, 0.25, 0.8125], ["Al", "2a", 0.75, 0.25, 0]], "relaxed_in": "r²SCAN", "starting_structure": "a calculated one from the Alexandria database"}, "values": {"mean_charges_e": {"Sr": 1.32, "Au": -2.76, "Al": 1.44}, "mean_basin_volumes_Å3": {"Sr": 21.6, "Au": 41.9, "Al": 10.6}}, "ground_state": {"method": "r²SCAN", "program": "our DFT code", "energy_above_hull_meV_per_atom": 18, "magnetic_order": "none"}, "notes_on_the_results": {"notes": ["The remaining notes are on the crystal's structure and ground state.", "The crystal lies 18 meV per atom above another structure of this formula, one from Alexandria in space group P2_13."]}, "run_times": {"this_property": ["Our DFT code, r²SCAN single point with Bader charges (6 atoms, 576 k-points): 12 s on 4 vCPUs (AMD EPYC)."]}}